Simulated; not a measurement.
{"series": "Guests put into the same voids of amorphous Ru₃₇Ta₃₇N₂₆, in which only the guest changes", "guest": "V", "host": "amorphous Ru₃₇Ta₃₇N₂₆", "what": "One extra V atom, put in turn into each cell's roomiest void and the roomiest that lies 4.5 Å or more from that, and the lowest way that was found out of the place in which it comes to rest. That can be the site of a host atom, which it has pushed away. These are single hops, often uphill or with neighbours moving too, and not a path across the film.", "method": "Plane-wave PAW DFT in our DFT code, in neutral cells at the host's own lattice, with a Gaussian smearing of 0.1 eV and no vibrational terms. r²SCAN relaxed the atoms to about 0.025 eV/Å, and ran climbing-image elastic bands to 0.06, at the one k-point (¼, ¼, ¼) and without the program's default test that a top has only one unstable direction. Its energies are single points with a search for lower electronic states, on a shifted 2×2×2 mesh, with a smooth cutoff centred on 510 eV, and are extrapolated to no smearing. PBEsol and RPBE have the same structures, scaled to the host's volume in that functional, with no relaxation or search of their own, so a very low barrier can come out negative. They start from r²SCAN's state, or for a foreign guest from V to Ni afresh, with a moment on it.", "search": "The learned potential PET-MAD-S 1.6 let the guest fall, up to six times, to any lower state that it found within 2 Å or behind a barrier under 0.3 eV. It then pulled it in up to 16 directions until it rested in a well 2 Å or more away, and relaxed up to six of those paths. r²SCAN ran up to four of the lowest. From r²SCAN's start, another learned potential then made bands to up to 32 points around the guest, and r²SCAN ran up to three of the lowest. Where r²SCAN met a lower start, both searches proposed again from there, for up to six rounds in all. r²SCAN's lowest band from the last start that moves the guest 1.8 Å or more is given, with any that ends in a well preferred.", "definitions": "The solution energy is the cell's with the guest, less the host's and that of an atom of the guest's element. Where the host relaxed to a lower state once the guest was taken out, that state is the reference (host_settled_by_eV). The barrier is the path's top over its start, and the top over the element is the sum of those two. Any settling of the glass along the path counts in its top and end. Where the guest's resting place includes the chief moves of a still lower state, which the same cell reached once a guest was taken out in another run, that one is the reference (host_settled_in_another_run_by_eV). An element's reference is its crystal, relaxed in each functional: body-centred cubic V. A rate is (kT/h) exp(−barrier/kT), with that prefactor assumed, for a guest that is already at the start. It ignores the hop back, and so is no rate of diffusion. Neighbours lie within 0.45 Å of the sum of the two covalent radii. Charges and volumes are Bader's, and are null where the program warned of unstable basins at or beside the guest, and for Be, whose charges proved erratic. Moments are Hirshfeld's, and in a host that is otherwise no magnet a small one on the cell alone may be an artefact. atoms_near lists those within 3.6 Å of the guest, by their x, y and z from it in Å. band is at the one k-point, and gives each image's distance of the guest from its start in Å, and its energy in eV. Of the other bands, an unfinished one was usually stopped as too high, so its top is no saddle, and one to no well ends under 0.05 eV below its top. band's_warnings are the program's own codes. estimated_change_at_a_relaxed_volume_eV comes from the pressures and the bulk modulus, and isn't included in any value.", "lab_check": "This missed its check. It rests on three loose measurements of Cu's activation energy, with a mark of 25% on average. The last probably includes the energy of solution, and our mean top over the element is 58% under it. We found no value that we could use for amorphous Ta–N, Ta–Si–N, Ti–Si–N, W–N or a carbide. In 32 scored cases in metallic glasses the same barrier was on average 53% off, and too low in all. So these single hops' barriers and rates shouldn't be taken for those of long-range diffusion. No solution energy was checked.", "known_errors": "Sites differ, so in nitrides and carbides a case's mean solution energy has a standard error of about 0.24 eV (34% of its typical size), and its mean barrier one of 0.23 eV (18%). In other hosts those are 0.16 eV (26%) and 0.18 eV (16%). A missed path leaves a barrier too high, and a missed site leaves a solution energy too high and usually its barrier too low. A settling of the glass that no run exposed counts as binding, and leaves a solution energy too low. The later rounds of the search lowered the first round's top by over 0.1 eV in 161 of 791 voids. In 5% of hops the motion across the top is chiefly the host's, so the barrier of the guest's own step may differ. In 15 cases, a search twice as hard from another seed moved 90 solution energies by a mean of 0.24 eV (31% of their mean size): 22 down and 14 up by over 0.1 eV, and at worst by 2.0. It moved 88 barriers by a mean of 0.29 eV (22% of their mean size): 22 down and 24 up by over 0.1 eV, and at worst by 2.5. It moved those 15 cases' mean barriers by a mean of 0.16 eV (12% of their mean size). Going from the one k-point to the mesh moved 1309 barriers of voids and vacancies by a mean of 0.05 eV (5% of their mean size), and a 3×3×3 mesh then moved 16 voids' barriers by a mean of 0.02 eV (1% of their mean size). VASP's r²SCAN, on the same structures, differed from 23 barriers by a mean of 0.005 eV (0.5% of their mean size). The test of a top's order left 13 voids' barriers unchanged, 12 of them in metallic glasses. Three more, in trial cells of nitrides, gave no comparison, as the repeat found a lower start. No larger cell was tried.", "the_host": {"cells": "3 periodic cells with no surface, chosen from four or five for a low energy and no strong Bragg peak, though so small a cell can be partly ordered or demixed. Learned potentials quenched them from the melt (NEP89, under 1 GPa, at about 40 and 100 K/ps), with springs to keep hot anions from pairing. The learned PET-MAD-S 1.6 annealed each briefly and kept whichever of 540 or more local disturbances, swaps of unlike atoms among them, lowered it, and r²SCAN relaxed it to about zero stress. Such a glass can still settle further, and a deposited film can be more porous, less pure or crystalline.", "atoms_in_a_cell": {"N": 28, "Ru": 40, "Ta": 40}, "in_r²SCAN_without_spin": {"density_g_cm3": 13.24, "one_cell's_rough_bulk_modulus_GPa": 230, "states_at_the_Fermi_level_per_eV_and_atom": 0.48, "mean_Bader_charges_e": {"N": -1.59, "Ru": -0.57, "Ta": 1.68}}}, "over_the_voids": {"solution_energy_eV": {"count": 6, "mean": {"r²SCAN": -0.2, "PBEsol": -0.35, "RPBE": -0.1}, "r²SCAN's_range": [-1.32, 0.93], "r²SCAN's_standard_error": 0.34, "methods'_agreement_beyond_0.05_eV": {"on_each_member's_sign": {"agree": 6, "disagree": 0}, "on_each_pair's_order": {"agree": 13, "disagree": 0, "too_close_to_tell": 2}}}, "barrier_eV": {"count": 6, "mean": {"r²SCAN": 1.59, "PBEsol": 1.6, "RPBE": 1.5}, "r²SCAN's_range": [2.51], "r²SCAN's_standard_error": 0.24, "methods'_agreement_beyond_0.05_eV": {"on_each_member's_sign": {"agree": 6, "disagree": 0}, "on_each_pair's_order": {"agree": 13, "disagree": 1, "too_close_to_tell": 1}}}, "top_over_the_element_eV": {"count": 6, "mean": {"r²SCAN": 1.39, "PBEsol": 1.25, "RPBE": 1.4}, "r²SCAN's_range": [2.66], "r²SCAN's_standard_error": 0.3, "methods'_agreement_beyond_0.05_eV": {"on_each_member's_sign": {"agree": 5, "disagree": 1}, "on_each_pair's_order": {"agree": 11, "disagree": 3, "too_close_to_tell": 1}}}}, "voids": [{"cell": 1, "solution_energy_eV": {"r²SCAN": -1.32, "PBEsol": -1.1, "RPBE": -1.43}, "barrier_eV": {"r²SCAN": 2.51, "PBEsol": 2.43, "RPBE": 2.4}, "top_over_the_element_eV": {"PBEsol": 1.34, "RPBE": 0.97}, "end_over_start_eV": {"PBEsol": 1.93, "RPBE": 1.99}, "log10_of_the_hop's_rate_per_s": {"100 °C": {"r²SCAN": -21.0, "PBEsol": -19.9, "RPBE": -19.5, "spread": 1.5}, "400 °C": {"r²SCAN": -5.6, "PBEsol": -5.1, "RPBE": -4.8, "spread": 0.8}}, "host_settled_in_another_run_by_eV": {"r²SCAN": 0.14}, "in_r²SCAN": {"start's_distance_from_the_void_Å": 0.5, "at_the_start": {"neighbours": {"N": {"count": 2, "shortest_Å": 1.89, "mean_Å": 1.9}, "Ru": {"count": 5, "shortest_Å": 2.44, "mean_Å": 2.63}, "Ta": {"count": 5, "shortest_Å": 2.67, "mean_Å": 3.06}}, "charge_e": 1.26, "volume_Å³": 8.9, "moment_μB": 0.0, "cell's_moment_μB": 0.1}, "host_atoms_displaced_over_1_Å_at_the_start": {"Ru": 1}, "rise_in_the_cell's_pressure_on_insertion_GPa": 4.07, "estimated_change_at_a_relaxed_volume_eV": {"solution_energy": -0.28, "barrier": 0.01}, "at_the_top": {"neighbours": {"N": {"count": 3, "shortest_Å": 1.85, "mean_Å": 1.97}, "Ru": {"count": 4, "shortest_Å": 2.37, "mean_Å": 2.78}, "Ta": {"count": 7, "shortest_Å": 2.54, "mean_Å": 3.2}}, "charge_e": 1.36, "volume_Å³": 9.0, "moment_μB": 0.5, "cell's_moment_μB": 0.7, "moment's_size_in_each_method_μB": {"r²SCAN": 0.5, "PBEsol": 0.0, "RPBE": 0.0}}, "moving_most_across_the_top": "the guest", "at_the_end": {"neighbours": {"N": {"count": 4, "shortest_Å": 1.83, "mean_Å": 2.0}, "Ru": {"count": 2, "shortest_Å": 2.31, "mean_Å": 2.44}, "Ta": {"count": 7, "shortest_Å": 2.65, "mean_Å": 3.03}}, "charge_e": 1.42, "volume_Å³": 8.2, "moment_μB": 0.0, "cell's_moment_μB": 0.6}, "jump_Å": 2.0, "neighbours_left_behind": 6, "other_atoms_that_moved_over_1_Å": [], "band": [[0.0, 0.0], [0.1, 0.26], [0.4, 1.17], [0.8, 2.17], [1.3, 2.51], [1.8, 2.32], [2.0, 2.05]], "other_bands'_tops_eV": ["2.51", "2.35 (to no well)", "2.70 (unfinished)", "3.74 (unfinished)"], "moved_with_spin": true, "rise_in_the_cell's_pressure_from_start_to_top_GPa": -0.07}}, {"cell": 1, "solution_energy_eV": {"r²SCAN": 0.93, "PBEsol": 0.69, "RPBE": 0.69}, "barrier_eV": {"r²SCAN": 1.72, "PBEsol": 2.32, "RPBE": 1.77}, "top_over_the_element_eV": {"r²SCAN": 2.66, "PBEsol": 3.01, "RPBE": 2.46}, "end_over_start_eV": {"r²SCAN": -1.48, "PBEsol": -1.12, "RPBE": -1.45}, "log10_of_the_hop's_rate_per_s": {"100 °C": {"r²SCAN": -10.4, "PBEsol": -18.4, "RPBE": -11.1, "spread": 8.0}, "400 °C": {"r²SCAN": 0.2, "PBEsol": -4.2, "RPBE": -0.1, "spread": 4.4}}, "in_r²SCAN": {"start's_distance_from_the_void_Å": 1.0, "at_the_start": {"neighbours": {"N": {"count": 5, "shortest_Å": 1.9, "mean_Å": 2.03}, "Ta": {"count": 8, "shortest_Å": 2.47, "mean_Å": 2.87}}, "charge_e": 1.23, "volume_Å³": 8.8, "moment_μB": 0.0, "cell's_moment_μB": 0.3, "atoms_near": "N 1.16 1.40 0.55; N 1.01 -0.63 -1.56; N -0.07 -0.51 2.00; N -0.46 -2.04 0.06; N -1.78 1.03 0.59; Ta -2.07 -0.98 0.93; Ta 2.56 0.18 -0.32; Ta -0.83 -1.60 -2.01; Ta -0.51 2.53 0.83; Ta 1.14 -2.11 1.50; Ta -2.26 1.37 -1.40; Ta 1.53 0.78 2.57; N 2.93 -1.90 0.09; Ta 1.20 0.44 -3.31"}, "host_atoms_displaced_over_1_Å_at_the_start": {"N": 1}, "rise_in_the_cell's_pressure_on_insertion_GPa": 3.11, "estimated_change_at_a_relaxed_volume_eV": {"solution_energy": -0.18, "barrier": -0.22}, "at_the_top": {"neighbours": {"N": {"count": 2, "shortest_Å": 1.92, "mean_Å": 1.99}, "Ru": {"count": 4, "shortest_Å": 2.39, "mean_Å": 3.02}, "Ta": {"count": 6, "shortest_Å": 2.45, "mean_Å": 2.86}}, "charge_e": 0.94, "volume_Å³": 10.4, "moment_μB": 0.0, "cell's_moment_μB": 0.1}, "moving_most_across_the_top": "the guest", "at_the_end": {"neighbours": {"N": {"count": 3, "shortest_Å": 1.97, "mean_Å": 2.03}, "Ru": {"count": 6, "shortest_Å": 2.59, "mean_Å": 2.9}, "Ta": {"count": 6, "shortest_Å": 2.9, "mean_Å": 3.09}}, "charge_e": 1.38, "volume_Å³": 9.3, "moment_μB": 0.8, "cell's_moment_μB": 1.0, "moment's_size_in_each_method_μB": {"r²SCAN": 0.8, "PBEsol": 0.0, "RPBE": 0.2}}, "jump_Å": 3.68, "neighbours_left_behind": 9, "other_atoms_that_moved_over_1_Å": ["Ta 2.7", "N 1.4"], "band": [[0.0, 0.0], [0.7, 0.85], [1.3, 0.95], [1.7, 0.91], [1.8, 1.04], [2.1, 1.2], [2.8, 1.73], [3.3, 1.34], [3.5, 0.1], [3.7, -0.95], [3.7, -1.44]], "other_bands'_tops_eV": ["1.74", "2.13 (unfinished)", "2.20 (unfinished)", "2.35 (unfinished)", "2.31 (unfinished)"], "moved_with_spin": true, "rise_in_the_cell's_pressure_from_start_to_top_GPa": 1.5}}, {"cell": 2, "solution_energy_eV": {"r²SCAN": -0.72, "PBEsol": -0.96, "RPBE": -0.31}, "end_over_start_eV": {"PBEsol": 0.62, "RPBE": 0.58}, "log10_of_the_hop's_rate_per_s": {"100 °C": {"r²SCAN": -1.6, "PBEsol": 0.9, "RPBE": 1.7, "spread": 3.3}, "400 °C": {"r²SCAN": 5.1, "PBEsol": 6.5, "RPBE": 7.0, "spread": 1.9}}, "in_r²SCAN": {"start's_distance_from_the_void_Å": 0.8, "at_the_start": {"neighbours": {"N": {"count": 5, "shortest_Å": 2.07, "mean_Å": 2.12}, "Ta": {"count": 8, "shortest_Å": 2.88, "mean_Å": 3.07}}, "charge_e": 1.4, "volume_Å³": 10.8, "moment_μB": 1.8, "cell's_moment_μB": 2.0, "moment's_size_in_each_method_μB": {"r²SCAN": 1.8, "PBEsol": 1.1, "RPBE": 1.5}, "atoms_near": "N -1.08 -1.61 0.73; N 0.60 -0.21 2.01; N -1.40 -0.13 -1.59; N 0.83 1.25 -1.52; N 1.65 -1.40 -0.19; Ta 2.26 -0.21 -1.77; Ta -1.39 -2.26 -1.20; Ta 0.75 -2.59 1.37; Ta -1.40 -0.73 2.61; Ta -1.17 1.87 -2.11; Ta 2.72 -0.26 1.41; Ta 1.25 2.98 -0.36; Ta 0.42 1.74 2.76; N 0.23 -2.28 -2.42; N 3.34 0.97 -0.23; N -1.65 1.32 2.80"}, "host_atoms_displaced_over_1_Å_at_the_start": {}, "rise_in_the_cell's_pressure_on_insertion_GPa": -0.38, "estimated_change_at_a_relaxed_volume_eV": {"solution_energy": 0.0, "barrier": 0.0}, "at_the_top": {"neighbours": {"N": {"count": 4, "shortest_Å": 1.92, "mean_Å": 2.1}, "Ru": {"count": 1, "shortest_Å": 3.29, "mean_Å": 3.29}, "Ta": {"count": 7, "shortest_Å": 2.66, "mean_Å": 2.96}}, "charge_e": 1.17, "volume_Å³": 11.3, "moment_μB": 0.7, "cell's_moment_μB": 0.8, "moment's_size_in_each_method_μB": {"r²SCAN": 0.7, "PBEsol": 0.0, "RPBE": 0.0}}, "moving_most_across_the_top": "the guest", "at_the_end": {"neighbours": {"N": {"count": 4, "shortest_Å": 1.96, "mean_Å": 2.04}, "Ru": {"count": 1, "shortest_Å": 2.78, "mean_Å": 2.78}, "Ta": {"count": 8, "shortest_Å": 2.65, "mean_Å": 3.03}}, "charge_e": 1.17, "volume_Å³": 10.2, "moment_μB": 0.6, "cell's_moment_μB": 0.6, "moment's_size_in_each_method_μB": {"r²SCAN": 0.6, "PBEsol": 0.0, "RPBE": 0.0}}, "jump_Å": 2.65, "neighbours_left_behind": 8, "other_atoms_that_moved_over_1_Å": [], "band": [[0.0, 0.0], [0.1, 0.12], [0.1, 0.23], [0.6, 0.32], [0.7, 0.42], [1.1, 1.0], [1.7, 0.66], [1.9, 0.36], [1.9, 0.6], [2.2, 1.14], [2.6, 0.92]], "other_bands'_tops_eV": ["1.14", "1.14", "3.28 (unfinished)", "4.01 (unfinished)"], "moved_with_spin": true, "rise_in_the_cell's_pressure_from_start_to_top_GPa": 0.41}}, {"cell": 2, "solution_energy_eV": {"r²SCAN": -0.28, "PBEsol": -0.65, "RPBE": -0.09}, "barrier_eV": {"r²SCAN": 1.63, "PBEsol": 1.6, "RPBE": 1.49}, "top_over_the_element_eV": {"r²SCAN": 1.35, "PBEsol": 0.94, "RPBE": 1.41}, "end_over_start_eV": {"r²SCAN": 1.38, "PBEsol": 1.54, "RPBE": 1.21}, "log10_of_the_hop's_rate_per_s": {"100 °C": {"r²SCAN": -9.2, "PBEsol": -8.7, "RPBE": -7.3, "spread": 1.9}, "400 °C": {"r²SCAN": 0.9, "PBEsol": 1.2, "RPBE": 2.0, "spread": 1.1}}, "in_r²SCAN": {"start's_distance_from_the_void_Å": 0.8, "at_the_start": {"neighbours": {"N": {"count": 5, "shortest_Å": 1.97, "mean_Å": 2.03}, "Ta": {"count": 9, "shortest_Å": 2.63, "mean_Å": 3.08}}, "charge_e": 1.46, "volume_Å³": 8.7, "moment_μB": 0.9, "cell's_moment_μB": 1.3, "moment's_size_in_each_method_μB": {"r²SCAN": 0.9, "PBEsol": 0.0, "RPBE": 0.0}, "atoms_near": "N 0.44 -1.71 0.87; N 1.04 1.58 0.74; N -1.09 0.34 1.68; N -1.62 0.89 -0.85; N 0.23 -0.70 -1.96; Ta -1.06 2.32 0.62; Ta 1.45 -2.08 -0.94; Ta 2.53 0.08 1.29; Ta -2.83 -0.24 0.66; Ta -1.77 -0.89 -2.22; Ta -0.26 -1.24 2.72; N 2.51 1.28 -1.58; Ta 1.78 2.94 -0.68; Ta 1.54 0.44 -3.19; Ta -0.77 -3.46 0.60"}, "host_atoms_displaced_over_1_Å_at_the_start": {}, "rise_in_the_cell's_pressure_on_insertion_GPa": 0.82, "estimated_change_at_a_relaxed_volume_eV": {"solution_energy": -0.01, "barrier": -0.02}, "at_the_top": {"neighbours": {"N": {"count": 5, "shortest_Å": 1.99, "mean_Å": 2.16}, "Ru": {"count": 2, "shortest_Å": 3.01, "mean_Å": 3.2}, "Ta": {"count": 7, "shortest_Å": 2.48, "mean_Å": 2.91}}, "charge_e": 1.3, "volume_Å³": 9.3, "moment_μB": 0.4, "cell's_moment_μB": 0.4, "moment's_size_in_each_method_μB": {"r²SCAN": 0.4, "PBEsol": 0.0, "RPBE": 0.0}, "atoms_near": "N -0.17 1.41 -1.40; N 0.29 -2.04 0.00; N -0.11 1.67 1.26; N -1.74 -0.53 1.06; Ta -2.25 0.65 -0.81; N 2.47 -0.28 0.49; Ta 1.97 -1.45 -1.17; Ta 1.94 1.38 1.52; Ta -1.68 -2.41 -0.08; Ta -1.02 0.49 2.74; Ru 2.00 1.38 -1.77; Ta 0.11 3.03 -0.19; N 1.15 0.19 3.01; Ru -1.78 -1.20 -2.63; Ta -0.15 0.70 -3.34; N -3.18 -1.26 -1.11"}, "moving_most_across_the_top": "the guest", "at_the_end": {"neighbours": {"N": {"count": 3, "shortest_Å": 1.94, "mean_Å": 2.06}, "Ru": {"count": 2, "shortest_Å": 2.45, "mean_Å": 2.61}, "Ta": {"count": 6, "shortest_Å": 2.55, "mean_Å": 2.87}}, "charge_e": 1.17, "volume_Å³": 9.4, "moment_μB": 0.0}, "jump_Å": 3.43, "neighbours_left_behind": 10, "other_atoms_that_moved_over_1_Å": ["N 1.4"], "band": [[0.0, 0.0], [0.8, 0.27], [1.2, 0.03], [1.7, 0.29], [1.9, 1.36], [2.3, 1.57], [2.6, 1.72], [2.9, 1.68], [3.0, 1.45], [3.0, 1.43], [3.4, 1.35]], "other_bands'_tops_eV": ["1.84", "1.84", "2.82 (unfinished)", "2.93 (unfinished)"], "moved_with_spin": true, "rise_in_the_cell's_pressure_from_start_to_top_GPa": 0.47}}, {"cell": 3, "solution_energy_eV": {"r²SCAN": -0.37, "PBEsol": -0.65, "RPBE": -0.11}, "barrier_eV": {"r²SCAN": 1.74, "PBEsol": 1.74, "RPBE": 1.56}, "top_over_the_element_eV": {"r²SCAN": 1.37, "PBEsol": 1.08, "RPBE": 1.45}, "end_over_start_eV": {"r²SCAN": 0.95, "PBEsol": 1.21, "RPBE": 0.81}, "log10_of_the_hop's_rate_per_s": {"100 °C": {"r²SCAN": -10.7, "PBEsol": -10.6, "RPBE": -8.1, "spread": 2.6}, "400 °C": {"r²SCAN": 0.1, "PBEsol": 0.1, "RPBE": 1.5, "spread": 1.4}}, "in_r²SCAN": {"start's_distance_from_the_void_Å": 0.4, "at_the_start": {"neighbours": {"N": {"count": 5, "shortest_Å": 1.91, "mean_Å": 2.06}, "Ru": {"count": 1, "shortest_Å": 3.11, "mean_Å": 3.11}, "Ta": {"count": 8, "shortest_Å": 2.67, "mean_Å": 2.97}}, "charge_e": 1.45, "volume_Å³": 8.5, "moment_μB": 1.0, "cell's_moment_μB": 1.0, "moment's_size_in_each_method_μB": {"r²SCAN": 1.0, "PBEsol": 0.0, "RPBE": 0.2}}, "host_atoms_displaced_over_1_Å_at_the_start": {}, "rise_in_the_cell's_pressure_on_insertion_GPa": 1.02, "estimated_change_at_a_relaxed_volume_eV": {"solution_energy": -0.02, "barrier": -0.01}, "at_the_top": {"neighbours": {"N": {"count": 4, "shortest_Å": 1.96, "mean_Å": 2.15}, "Ru": {"count": 1, "shortest_Å": 2.55, "mean_Å": 2.55}, "Ta": {"count": 7, "shortest_Å": 2.49, "mean_Å": 2.96}}, "charge_e": 1.18, "volume_Å³": 9.4, "moment_μB": 0.0, "atoms_near": "N -0.30 -1.91 0.28; N -0.29 1.79 0.77; N 0.86 0.91 -1.54; Ta 1.72 1.53 0.96; Ru -0.61 -0.20 -2.47; Ta -2.20 -1.28 -0.47; N -2.49 0.15 0.97; Ta 1.82 -1.99 0.53; Ta -0.75 2.36 -1.25; N 1.89 -0.20 2.04; N -0.75 -0.26 2.96; Ta -1.64 1.55 2.31; Ta 2.91 0.28 -1.44"}, "moving_most_across_the_top": "the guest", "at_the_end": {"neighbours": {"N": {"count": 2, "shortest_Å": 1.9, "mean_Å": 1.92}, "Ru": {"count": 2, "shortest_Å": 2.19, "mean_Å": 2.36}, "Ta": {"count": 7, "shortest_Å": 2.7, "mean_Å": 2.85}}, "charge_e": 0.93, "volume_Å³": 9.9, "moment_μB": 0.0}, "jump_Å": 2.52, "neighbours_left_behind": 9, "other_atoms_that_moved_over_1_Å": [], "band": [[0.0, 0.0], [0.8, 0.95], [1.4, 1.78], [1.8, 1.25], [2.2, 0.94], [2.3, 0.91], [2.3, 0.81], [2.2, 0.92], [2.5, 1.33], [2.5, 0.84]], "band's_warnings": ["neb_end_point"], "other_bands'_tops_eV": ["1.78", "2.26 (unfinished)", "2.45 (unfinished)"], "moved_with_spin": true, "rise_in_the_cell's_pressure_from_start_to_top_GPa": 0.31}}, {"cell": 3, "took_the_site_of_a_host_atom": "Ru", "barrier_eV": {"PBEsol": 0.63, "RPBE": 0.96}, "end_over_start_eV": {"PBEsol": 0.05, "RPBE": 0.38}, "log10_of_the_hop's_rate_per_s": {"100 °C": {"r²SCAN": 1.1, "PBEsol": 4.4, "RPBE": -0.1, "spread": 4.5}, "400 °C": {"r²SCAN": 6.6, "PBEsol": 8.4, "RPBE": 5.9, "spread": 2.5}}, "in_r²SCAN": {"start's_distance_from_the_void_Å": 3.2, "at_the_start": {"neighbours": {"N": {"count": 1, "shortest_Å": 2.1, "mean_Å": 2.1}, "Ru": {"count": 5, "shortest_Å": 2.27, "mean_Å": 2.59}, "Ta": {"count": 6, "shortest_Å": 2.81, "mean_Å": 3.04}}, "charge_e": 1.04, "volume_Å³": 9.7, "moment_μB": 0.0, "atoms_near": "N 0.57 1.99 0.36; Ru 1.26 -0.66 1.77; Ru -2.31 -0.49 -0.05; Ru 1.03 -0.32 -2.33; Ta 2.35 1.44 -0.53; Ta -1.43 0.51 -2.38; Ru -1.36 0.05 2.48; Ta -1.47 2.27 0.86; Ta -0.83 -2.57 -1.02; Ru 1.94 -2.14 -0.42; N -1.48 2.46 -1.37; Ta 1.19 1.75 2.44"}, "host_atoms_displaced_over_1_Å_at_the_start": {"Ru": 1}, "rise_in_the_cell's_pressure_on_insertion_GPa": 2.25, "estimated_change_at_a_relaxed_volume_eV": {"solution_energy": -0.1, "barrier": 0.07}, "at_the_top": {"neighbours": {"N": {"count": 3, "shortest_Å": 2.02, "mean_Å": 2.16}, "Ru": {"count": 3, "shortest_Å": 2.17, "mean_Å": 2.58}, "Ta": {"count": 6, "shortest_Å": 2.59, "mean_Å": 2.93}}, "charge_e": 1.11, "volume_Å³": 9.3, "moment_μB": 0.0, "atoms_near": "N -1.48 1.36 -0.09; N 0.61 0.61 1.89; Ru 1.15 -1.65 -0.82; N 1.71 1.53 -0.66; Ta -2.09 -0.46 -1.46; Ru 0.58 -1.57 2.07; Ta 2.47 0.50 0.97; Ta -1.32 1.10 2.31; Ru -2.11 -1.44 1.38; Ta 0.18 2.94 0.12; Ta 0.36 -0.02 -3.07; Ta -1.55 2.23 -2.04; N -3.47 -0.88 -0.01"}, "moving_most_across_the_top": "the guest", "at_the_end": {"neighbours": {"N": {"count": 3, "shortest_Å": 1.96, "mean_Å": 2.01}, "Ru": {"count": 3, "shortest_Å": 2.3, "mean_Å": 2.74}, "Ta": {"count": 7, "shortest_Å": 2.61, "mean_Å": 2.9}}, "charge_e": 1.13, "volume_Å³": 8.9, "moment_μB": 0.0}, "jump_Å": 2.52, "neighbours_left_behind": 6, "other_atoms_that_moved_over_1_Å": ["Ru 1.6", "N 1.0"], "band": [[0.0, 0.0], [0.2, 0.28], [0.8, 0.25], [1.1, 0.13], [1.1, 0.21], [1.4, 0.05], [1.4, 0.65], [1.9], [2.5, 0.42]], "other_bands'_tops_eV": ["1.49", "1.48 (unfinished)", "1.58 (unfinished)", "1.67 (unfinished)"], "moved_with_spin": false, "rise_in_the_cell's_pressure_from_start_to_top_GPa": -1.17}}], "run_times": ["a search for paths on the learned potential PET-MAD-S 1.6 (109 atoms): 3,370 s on 16 vCPUs (Intel Xeon).", "r²SCAN relaxations and elastic bands in our DFT code, for a guest in a void, 13 runs (109 atoms): 65 to 375 s each on one H100.", "searches for saddles and their ends with a learned potential, and not DFT, 6 runs (109 atoms): 51 to 158 s each on one shared H100.", "searches for lower electronic states, and single points in r²SCAN, PBEsol and RPBE, in our DFT code, 7 runs (108 to 109 atoms): 48 to 175 s each on one H100.", "a search for paths on the learned potential PET-MAD-S 1.6 (109 atoms): 1,880 s on 4 vCPUs (AMD EPYC).", "r²SCAN relaxation of an element's crystal in our DFT code (1 atoms): 10 s on 8 vCPUs (AMD EPYC).", "PBEsol relaxation of an element's crystal in our DFT code (1 atoms): 8 s on 8 vCPUs (AMD EPYC).", "RPBE relaxation of an element's crystal in our DFT code (1 atoms): 8 s on 8 vCPUs (AMD EPYC).", "searches for lower electronic states, and single points in r²SCAN, PBEsol and RPBE, in our DFT code, 2 runs (108 atoms): 45 to 55 s each on one H200."]}